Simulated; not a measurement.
{"formula": "La5Mo2O12", "space_group": "P1", "property": "Bader charges", "method": {"name": "r²SCAN+U (U = 2.7 eV on Mo), with Bader's analysis of the density", "program": "our DFT code", "known_error": "In our tests on over 100 crystals, our DFT code's and VASP's mean charges of an element differed by 0.01 e in the median, and by about 0.3 e at most, in perchlorates, where our DFT code's match a calculation with all the electrons."}, "notes": ["Sites are numbered by element in the order of the structure's list, and are given only where an element's atoms differ by 0.05 e or more.", "A Bader charge is not an oxidation state: in a salt it's usually smaller, and in an alloy it also counts how the atoms share the space.", "Our own script averages the atoms' charges, and gives any maximum of the density on a bond between two like atoms of a non-metal or metalloid to those atoms.", "The remaining notes are on the crystal's structure and ground state.", "The gap in r²SCAN+U may be too narrow, but a U on Mo or W can also open a gap in a crystal that is really a metal.", "r²SCAN+U can choose the wrong magnetic order, or give one to a crystal that really has none.", "With a U, an order of the d orbitals can distort a crystal far more than it really does."], "caution": "The crystal's structure or ground state is in some doubt; see the notes after the results.", "values": {"mean_charges_e": {"La": 2.16, "Mo": 2.45, "O": -1.31}, "charges_of_unlike_sites_e": {"La1": 2.13, "La2": 2.17, "La3": 2.13, "La4": 2.17, "La5": 2.19, "Mo1": 2.59, "Mo2": 2.3, "O1": -1.39, "O2": -1.31, "O3": -1.29, "O4": -1.29, "O5": -1.24, "O6": -1.39, "O7": -1.24, "O8": -1.39, "O9": -1.24, "O10": -1.24, "O11": -1.39, "O12": -1.31}, "mean_basin_volumes_Å3": {"La": 19.0, "Mo": 10.1, "O": 15.0}}, "structure": {"cell": {"a": 6.127, "b": 7.141, "c": 7.823, "alpha": 105.71, "beta": 90.06, "gamma": 115.33}, "sites": [["La", "1a", 0, 0, 0], ["La", "1a", 0.0043, 0.9998, 0.5273], ["La", "1a", 0.3819, 0.7656, 0.7167], ["La", "1a", 0.388, 0.7633, 0.1893], ["La", "1a", 0.6922, 0.3826, 0.8552], ["Mo", "1a", 0.4666, 0.3814, 0.359], ["Mo", "1a", 0.9382, 0.3821, 0.3531], ["O", "1a", 0.1005, 0.6964, 0.9384], ["O", "1a", 0.1214, 0.7045, 0.4385], ["O", "1a", 0.2001, 0.3802, 0.525], ["O", "1a", 0.2096, 0.3842, 0.1835], ["O", "1a", 0.2857, 0.0764, 0.2803], ["O", "1a", 0.2895, 0.0734, 0.7811], ["O", "1a", 0.5914, 0.6868, 0.4321], ["O", "1a", 0.5987, 0.6924, 0.9354], ["O", "1a", 0.6912, 0.3846, 0.541], ["O", "1a", 0.6982, 0.3781, 0.1764], ["O", "1a", 0.7858, 0.0676, 0.7757], ["O", "1a", 0.7995, 0.0592, 0.2827]], "relaxed_in": "r²SCAN+U (U = 2.7 eV on Mo)", "starting_structure": "a calculated one from the Alexandria database"}, "ground_state": {"method": "r²SCAN+U", "program": "our DFT code", "energy_above_hull_meV_per_atom": 0, "magnetic_order": "antiferromagnetic"}, "notes_on_the_results": {"notes": ["The remaining notes are on the crystal's structure and ground state.", "The crystal's structure is within 0.1 Å of space group C2.", "The crystal's relaxation began in space group C2/m with 19 atoms in the primitive cell, and didn't keep that symmetry.", "A U works against bonds between atoms of Mo or W, and favours moments in their place: in our tests with r²SCAN, it removed the pairs of MoO₂'s measured structure, and took the real La₂Mo₂O₇ from 9 to 67 meV per atom above the hull. Here such atoms have moments and lie near enough to bond, so those moments, the structure and any gap may be false, and the crystal may seem more stable than it is."]}, "run_times": {"this_property": ["Our DFT code, r²SCAN+U single point with Bader charges (38 atoms, 72 k-points, spin-polarised): 2.8 min on 16 vCPUs (AMD EPYC)."]}}